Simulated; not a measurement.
{"guest": "F", "face": "δ-Ni₂Si(100)", "about": "F on the face and between the atoms under it. That bears on whether it gathers at the face of a growing film of Ni2Si, or is buried in it. The face was cut from the crystal with a = 5.02, b = 3.71, c = 7.04 Å, with Ni outermost.", "coverage": "3 F atoms in the cell, or 5.7 on each nm². One goes under the face while the others stay on their sites.", "method": "Plane-wave PAW DFT in VASP 6.6.1, with its usual datasets at 450 eV. rev-vdW-DF2 made the structures, from the proposals of the learned potential PET-MAD. RPBE, BEEF-vdW and r²SCAN+rVV10 are single points on those, with all lengths scaled to each one's own lattice. The face is an ideal one, in a small cell with no other defect, and energies are electronic unless they say otherwise. The slab is Ni40Si20, 11.9 Å thick with its lowest 24 atoms held, in a cell of 0.52 nm² by 25.6 Å. Its k-mesh is 3×3 for structures and 4×5 shifted for energies, which are extrapolated from a Gaussian smearing of 0.2 eV, and have a dipole correction. The slab's runs have no spin, and each state was tested for a magnet from one start in rev-vdW-DF2. As the clean slab relaxed, an atom moved by 0.44 Å from the ideal cut. Against rev-vdW-DF2's, lengths are +1.2% in RPBE, +0.7% in BEEF-vdW, -0.9% in r²SCAN+rVV10. A depth is measured from the surface that a ball of radius 4 Å traces as it rolls over the film's nuclei. An atom is on the face where that is negative, shallow down to 2.15 Å, and deep from there to 4.3 Å.", "search": "PET-MAD relaxed 64 layers on the lone atom's sites, and DFT 3 of them. The layer is the lowest whose atoms all stay apart and on the face. The atom that goes under is PET-MAD's most weakly bound, among those whose removal moves no other by over 0.9 Å, if there are any. PET-MAD relaxed 480 starts of that atom, on the face and under it, and found 55 minima that leave the other atoms on their sites. DFT relaxed the lowest few of each zone, and also started in up to three shallow holes where PET-MAD has no minimum. A zone's state is the lowest that ended there. Any structure in which whole planes of the film had slid was set aside, even if lower, since these values are for the unfaulted film. PET-MAD then tried 96 bands between near minima, and 48 pushes of the atom. A top is the highest saddle that DFT converged on the lowest route that was found between two states, and was followed down on both sides. A route may begin at any site on the face whose depth is less than −0.8 Å, since moves along the face are taken to be easier. A lower state or route may exist, and a hop this near the face needn't have the bulk's barrier. Last, as a test, each buried state with a film atom over 0.6 Å off its clean site was shaken at random, by about 0.08 Å an atom, and relaxed again. One such shake can miss an unstable state.", "known_errors": ["Our check against measurements, mostly quoted ones, had only lone atoms in pure metals, with no halogen and only two on a lattice site. It added the interstitials' zero-point energies. For the deepest H's energy against the enthalpy of solution in the bulk, in 14 cases (H), rev-vdW-DF2 was off by a mean 0.11 eV (24% of their mean size), and by 21% in the changes between them, which met our mark. The first figure is 42% in RPBE, 52% in BEEF-vdW and 23% in r²SCAN+rVV10. For the face's state against the deepest, beside the enthalpy of segregation, in 15 cases (C, S, Si and H), rev-vdW-DF2 was off by a mean 0.29 eV (23% of their mean size), and by 56% in the changes between them, which missed our mark. The first figure is 25% in RPBE, 25% in BEEF-vdW and 30% in r²SCAN+rVV10. Those on a lattice site were off by 0.70 eV (50%) and 0.75 eV (79%), against measurements that we had marked beforehand as weak.", "For the barriers against measured ones, most of which are of diffusion in the bulk and were set beside the inner hop's, in 15 cases (C, H, N and O), rev-vdW-DF2 was off by a mean 0.24 eV (18% of their mean size), and by 34% in the changes between them, which missed our mark. The first figure is 17% in RPBE, 19% in BEEF-vdW and 19% in r²SCAN+rVV10.", "In random samples, the differences between a case's states and tops moved by a mean 0.01 eV (1% of their mean size) and at most 0.10 eV, in 174 cases, with two more k-points each way in rev-vdW-DF2. Lone atoms' formation energies then moved by a mean 0.01 eV (1% of their mean size) and at most 0.14 eV, in 171 cases. The Bader charges' grid wasn't tested.", "Our DFT code, a second code with its own datasets, differed on the energies between states and tops by a mean 0.02 eV (1% of their mean size) and at most 0.14 eV, in 122 cases, and in r²SCAN+rVV10 by a mean 0.02 eV (1% of their mean size) and at most 0.15 eV, in 122 cases. It didn't repeat the formation energies.", "On lattice sites, a larger slab moved those differences in rev-vdW-DF2 by a mean 0.11 eV (13% of their mean size) and at most 0.53 eV, in 18 cases, and the formation energies by a mean 0.09 eV (5% of their mean size) and at most 0.59 eV, in 20 cases.", "Between the atoms, a larger slab moved those differences in rev-vdW-DF2 by a mean 0.08 eV (4% of their mean size) and at most 0.37 eV, in 9 cases, and the formation energies by a mean 0.05 eV (4% of their mean size) and at most 0.20 eV, in 9 cases.", "With three times the starts, on the same potential, 1 of 119 states and 1 of 15 tops were new or over 0.05 eV lower."], "states": {"on the face": {"mean_formation_energy_eV": {"from": "HF less ½ H2, in the gas", "rev-vdW-DF2": -0.78, "RPBE": -0.57, "BEEF-vdW": -0.76, "r²SCAN+rVV10": -0.87, "range": "0.30 eV, 40% of their mean size", "signs": "agree"}, "in_rev-vdW-DF2": {"depth_Å": -1.66, "height_over_the_clean_face's_outermost_atoms_Å": 1.14, "nearest_neighbours_Å": {"Si": [1.66]}, "nearest_other_guest_Å": 3.66, "bader_charge_e": -0.82, "largest_move_of_a_film_atom_Å": 0.82, "strain_energy_of_the_film_without_its_guests_on_the_structures_mesh_eV": 0.72, "wavenumbers_cm-1": "38i 117 575", "it_and_its_neighbours_Å": "F 0.00 0.00 1.14; Si 0.17 0.11 -0.50; F 1.71 -3.24 1.14; F -1.90 -3.07 1.84"}}, "shallow": {"energy_over_that_on_the_face_eV": {"signs": "agree"}, "in_rev-vdW-DF2": {"depth_Å": 1.53, "height_over_the_clean_face's_outermost_atoms_Å": -1.73, "nearest_neighbours_Å": {"Ni": [2.06, 2.17, 2.23, 2.27, 2.49], "Si": [2.42, 2.43]}, "nearest_other_guest_Å": 4.05, "bader_charge_e": -0.75, "largest_move_of_a_film_atom_Å": 1.24, "strain_energy_of_the_film_without_its_guests_on_the_structures_mesh_eV": 1.47, "wavenumbers_cm-1": "194 232 248", "it_and_its_neighbours_Å": "F 0.00 0.00 -1.73; Ni -1.83 -0.81 -1.22; Ni 0.75 -1.94 -2.37; Ni -1.18 1.79 -2.36; Ni 0.68 0.44 -3.85; Si 0.49 0.32 0.61; Si -1.39 -0.64 -3.62; Ni 2.16 -0.71 -0.72; F -3.83 0.19 1.24; F 0.90 0.51 2.18"}}, "deep": {"energy_over_that_on_the_face_eV": {"rev-vdW-DF2": 4.26, "RPBE": 4.44, "BEEF-vdW": 4.39, "r²SCAN+rVV10": 4.58, "range": "0.32 eV, 7% of their mean size", "signs": "agree"}, "in_rev-vdW-DF2": {"depth_Å": 3.02, "height_over_the_clean_face's_outermost_atoms_Å": -3.99, "nearest_neighbours_Å": {"Si": [1.77], "Ni": [2.05, 2.1, 2.16]}, "nearest_other_guest_Å": 6.4, "bader_charge_e": -0.88, "largest_move_of_a_film_atom_Å": 1.16, "strain_energy_of_the_film_without_its_guests_on_the_structures_mesh_eV": 2.66, "wavenumbers_cm-1": "250 317 387", "it_and_its_neighbours_Å": "F 0.00 0.00 -3.99; Si 0.81 -0.91 -2.70; Ni -1.53 0.41 -2.68; Ni 0.53 -1.00 -5.75; Ni 1.22 1.74 -4.39; F 0.37 3.59 1.30; F 0.12 -3.78 1.71"}}}, "barriers": {"rates": "By transition-state theory for one atom, at kT/h over the highest in free energy of the top and the two states, with no tunnelling or count of equivalent paths. Only that atom vibrates, harmonically and as in rev-vdW-DF2, with modes under 50 cm⁻¹ raised to that. At a top it has the two modes across its own motion.", "°C": [200, 300, 400], "from the face to the shallow state": {"route": "PET-MAD's route has 4 saddles, of which DFT tried the highest 2. DFT tried the tops of 2 routes.", "inward": {"rev-vdW-DF2_zero_point_change_to_the_top_eV": -0.02, "rev-vdW-DF2_prefactor_at_300_°C_per_s": "1.9e+12", "log10_rate_constant_per_s": {"rev-vdW-DF2": [-20.5, -14.8, -10.7], "RPBE": [-22.9, -16.7, -12.4], "BEEF-vdW": [-21.0, -15.1, -11.1], "r²SCAN+rVV10": [-22.7, -16.5, -12.2], "range": [2.4, 1.9, 1.7]}}, "outward": {"no_single_barrier_or_rate": "On PET-MAD the route passes a minimum 2.7 eV under this state, at a depth of -1.6 Å, from which it has to climb 0.8 eV. If it is that deep, it would hold the atom, and the top's height wouldn't give the time that this way takes.", "top_over_this_state_eV": {"rev-vdW-DF2": 0.21, "RPBE": 0.18, "BEEF-vdW": 0.19, "r²SCAN+rVV10": 0.24, "range": "0.06 eV, 29% of their mean size"}}, "top_in_rev-vdW-DF2": {"depth_Å": 1.26, "height_over_the_clean_face's_outermost_atoms_Å": -1.4, "nearest_neighbours_Å": {"Ni": [2.09, 2.2, 2.34, 2.41, 2.41, 2.46, 2.48], "Si": [2.23]}, "nearest_other_guest_Å": 3.79, "bader_charge_e": -0.75, "largest_move_of_a_film_atom_Å": 1.43, "strain_energy_of_the_film_without_its_guests_on_the_structures_mesh_eV": 1.5, "wavenumbers_cm-1": "169 215", "it_and_its_neighbours_Å": "F 0.00 0.00 -1.40; Ni 1.69 -1.02 -0.72; Ni 0.21 2.04 -0.61; Si -0.41 -0.25 0.78; Ni -1.56 1.44 -2.38; Ni -2.12 -1.10 -1.14; Ni 0.30 -2.18 -2.40; Ni 0.30 0.15 -3.84; Ni 2.16 1.10 -1.91; F 3.56 -0.15 1.17; F -0.13 -0.14 2.38"}, "minima_on_its_two_sides_in_rev-vdW-DF2": {"outer": {"is": "with a further guest on another site", "depth_Å": -1.46, "eV_against_the_top_on_the_structures_mesh": -2.61}, "inner": {"is": "shallow", "depth_Å": 1.53, "eV_against_the_top_on_the_structures_mesh": -0.21}}}, "from the shallow state to the deep state": "Unknown, which doesn't show that it's high. The path has a hump, at which no saddle was found."}, "doubts": ["Some of these results are doubtful; see the notes after them."], "notes_on_the_results": {"doubts": ["The clean slab may be a magnet, as its test with spin gave no usable energy.", "The deep state isn't the lowest that was found. A structure with one of the film's atoms moved by over 1.5 Å lies 1.32 eV lower, in rev-vdW-DF2 on the structures' mesh, and such structures weren't sought for themselves."]}, "run_times": ["rev-vdW-DF2 single points on a crystal at several volumes in VASP (12 atoms): 1,033 s on 16 vCPUs (AMD EPYC).", "RPBE single points on a crystal at several volumes in VASP (12 atoms): 621 s on 16 vCPUs (AMD EPYC).", "BEEF-vdW single points on a crystal at several volumes in VASP (12 atoms): 1,097 s on 16 vCPUs (AMD EPYC).", "r²SCAN+rVV10 single points on a crystal at several volumes in VASP (12 atoms): 1,146 s on 16 vCPUs (AMD EPYC).", "a search with the learned potential PET-MAD, 8 runs (60 to 63 atoms): 34 to 4,435 s each on 16 vCPUs (AMD EPYC, Intel Xeon).", "rev-vdW-DF2 relaxation of a slab in VASP, with the learned potential PET-MAD choosing the steps, 22 runs (60 to 63 atoms): 349 to 3,405 s each on 16 vCPUs (AMD EPYC, Intel Xeon).", "rev-vdW-DF2 single point on a slab in VASP, with Bader's charges by critic2, 6 runs (60 to 63 atoms): 460 to 951 s each on 16 vCPUs (AMD EPYC, Intel Xeon).", "RPBE, BEEF-vdW and r²SCAN+rVV10 single points on a slab in VASP, 5 runs (60 to 63 atoms): 2,461 to 5,067 s each on 16 vCPUs (AMD EPYC, Intel Xeon).", "rev-vdW-DF2 test for spin in VASP (60 atoms): 5,848 s on 16 vCPUs (AMD EPYC).", "rev-vdW-DF2 test for spin, force constants of a guest, and single point without it in VASP, 4 runs (63 atoms): 2,420 to 6,565 s each on 16 vCPUs (AMD EPYC, Intel Xeon).", "rev-vdW-DF2 search for a saddle in VASP, with the learned potential PET-MAD choosing the steps, 7 runs (63 atoms): 1,251 to 2,169 s each on 16 vCPUs (AMD EPYC, Intel Xeon).", "rev-vdW-DF2 band between two minima in VASP, with the learned potential PET-MAD choosing the steps, 4 runs (63 atoms): 1,179 to 10,020 s each on 32 vCPUs (AMD EPYC).", "rev-vdW-DF2 relaxation of a molecule, and its single points in four functionals, in VASP, 2 runs (2 atoms): 132 to 278 s each on 16 vCPUs (AMD EPYC, Intel Xeon)."]}